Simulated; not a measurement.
{"formula": "TiPd", "space_group": "P4/mmm", "property": "optical response and colour of a metal", "method": {"name": "r²SCAN", "program": "dft", "known_error": "In our tests on 21 metals, its reflectance near 633 nm missed the measured one by 4 percentage points in the median, but by 19 to 28 in copper, TiN and AuAl₂, and in an earlier test by 38 in VN."}, "notes": ["The spectrum is that of independent particles, without local fields or spin–orbit coupling. The free electrons' damping isn't calculated, but taken as 0.1 eV. The transitions between bands are smeared by 0.1 eV, and their lifetimes, which would smooth peaks and dips, are left out.", "A reflectance is a flat surface's at normal incidence, and the colour is that of its mirror reflection in daylight. They and ε are means over polarisations. The film is free-standing and has that mean ε, and the sunlight is AM1.5G. The sphere is far smaller than the wavelength, and a value for a range is a mean over photon energy.", "These are the figures of the magnetic order that is given, and can change much with that order. The plasma energy and colour can be far off if the moments are false.", "The lowest plasmon is taken as the first energy at which ε₁ rises through zero with an ε₂ under 2, or under 5 if that zero is sharp. The strongest peak of energy loss can lie far higher. Over 8 eV ε₁ often grazes zero, so the plasmon can be many eV wide, and another zero could have counted. Its energy hasn't been tested against measurement.", "The remaining notes are on the crystal's structure and ground state.", "r²SCAN can give a metal moments that are too large, or that the real one lacks, and can choose the wrong order."], "structure": {"cell": {"a": 2.832, "c": 3.85}, "sites": [["Ti", "1a", 0, 0, 0], ["Pd", "1d", 0.5, 0.5, 0.5]], "relaxed_in": "r²SCAN", "starting_structure": "a calculated one from the Alexandria database"}, "values": {"unscreened_plasma_energy_of_free_electrons_eV": 5.46, "least_unscreened_plasma_energy_over_polarisations_eV": 5.17, "polarisation_of_plasmon_and_onset": "along c", "lowest_plasmon_eV": 11.4, "interband_onset_eV": null, "reflectance_percent": {"450 nm": 45, "550 nm": 51, "633 nm": 57, "650 nm": 59}, "permittivity_at_633_nm": {"ε1": -5.4, "ε2": 15}, "interband_ε2": {"0.5 eV": 56, "0.75 eV": 42, "1 eV": 32, "1.25 eV": 30, "1.5 eV": 23, "2 eV": 15, "3 eV": 12, "5 eV": 11}, "plasmonic_quality_−ε1/ε2_at_633_nm": 0.35, "colour_CIELAB": {"L*": 77, "a*": 2, "b*": 7, "C*": 7}, "sunlight_absorbed_by_an_opaque_piece_percent": 38, "daylight_through_a_10_nm_film_percent": 30, "width_of_hyperbolic_range_eV": 0.0, "absorption_of_a_small_sphere_in_water_um2_per_um3": {"400 to 700 nm": 18, "700 to 1350 nm": 5.2}, "mean_interband_ε2_from_800_to_2500_nm": 35}, "ground_state": {"method": "r²SCAN", "program": "dft", "energy_above_hull_meV_per_atom": 9, "magnetic_order": "antiferromagnetic"}, "notes_on_the_results": {"notes": ["The free electrons' plasma energy is 5.46 eV (5.2 across c and 6.0 along c). The plasmon is given for light polarised along c, where the crystal conducts best. That polarisation's ε₁ first rises through zero at 2.22 eV, but with an ε₂ of 9.7 that is too damped to count as a plasmon. The lowest zero that is sharp, or has little loss, is the plasmon at 11.40 eV.", "For light polarised along c, the ε₂ of the transitions between bands is already over 1 at 0.3 eV, the lowest energy that is looked at, so no onset is given. A clear window, in which it stays under 1 just above the plasmon, is looked for only where the plasmon lies under 5 eV.", "At 633 nm, depending on the polarisation, it reflects 60% across c and 50% along c, a contrast of 9 points by the unrounded values.", "The absorption of a small sphere of it in water has no strong, clear peak between 0.5 and 5 eV, but rises to 53 μm² per μm³ by 5 eV. The sphere's plasmon needs ε₁ near −3.5 and a small ε₂.", "From 3.47 eV to 4.77 eV, ε₁ is negative for one polarisation and positive for another, and that is the widest of several such stretches. But to count as hyperbolic it has to be larger in size than ε₂ in both, and no such range is 0.05 eV wide. Within that stretch it comes nearest at 4.53 eV, where ε is −3.7 + 11i across c and 5.1 + 16i along c.", "The remaining notes are on the crystal's structure and ground state.", "Another structure of this formula, one built by analogy in space group P31m, lies 9 meV per atom below the crystal."]}, "run_times": {"this_property": ["r²SCAN single point with independent-particle optics (4 atoms, 3,456 k-points, 71 bands, k·p interpolation between the k-points, spin-polarised): 5.7 min on 4 vCPUs (Intel Xeon)."]}}